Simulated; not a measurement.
{"formula": "BaCrF5", "space_group": "C2/c", "property": "a calculation that gave no result", "of": {"calculation": "magnetocrystalline anisotropy", "settings": {"functional": "r2SCAN", "self-consistent": false}}, "method": {"name": "magnetocrystalline anisotropy, for the crystal as relaxed in r²SCAN+U (U = 1 eV on Cr)", "program": "dft"}, "notes": ["The remaining notes are on the crystal's structure and ground state.", "In our tests on five chlorides and bromides, the gap in r²SCAN with a U was up to 1.5 eV too narrow. We have tested no fluoride, whose gap may be several eV too narrow.", "r²SCAN+U can choose the wrong magnetic order, or give one to a crystal that really has none."], "caution": "The crystal's structure or ground state is in some doubt; see the notes after the results.", "structure": {"cell": {"a": 9.626, "b": 7.073, "c": 7.866, "beta": 113.99}, "sites": [["Ba", "4e", 0, 0.4516, 0.25], ["Cr", "4a", 0, 0, 0], ["F", "4e", 0, 0.0545, 0.25], ["F", "8f", 0.0226, 0.2662, 0.975], ["F", "8f", 0.2116, 0.0323, 0.6085]], "relaxed_in": "r²SCAN+U (U = 1 eV on Cr)", "starting_structure": "a calculated one from the Alexandria database"}, "ground_state": {"method": "r²SCAN+U", "program": "dft", "energy_above_hull_meV_per_atom": 95, "magnetic_order": "antiferromagnetic"}, "notes_on_the_results": {"notes": ["The anisotropy is not settled, since second variation comes out unstable, and self-consistent runs alone aren't made for an order of so low a symmetry. The finest k-mesh has 45 points, with a smearing of 0.05 eV. An unstable response may be the method's fault, or the calculated collinear order may be no minimum.", "The remaining notes are on the crystal's structure and ground state.", "The crystal lies 95 meV per atom above another structure of this formula, one from the Materials Project in space group P2_12_12_1.", "In rougher runs, whose k-points may differ, another magnetic order lies only 3.0 meV per Cr above the one that is given, and has a gap in r²SCAN+U that is about 0.4 eV narrower."]}, "run_times": {"this_calculation": ["r²SCAN single point with force-theorem magnetic anisotropy, stopped by an error, 3 runs (14 atoms, 45 k-points, spin-polarised): 24 to 34 s each on 16 vCPUs (AMD EPYC), summing to 84 s.", "r²SCAN single point (14 atoms, 45 k-points, spin-polarised): 13 s on 16 vCPUs (AMD EPYC).", "pymatgen, Ewald sums of magnetic dipoles: 1 s on 4 vCPUs (AMD EPYC).", "Together these used 26 vCPU-minutes."]}}